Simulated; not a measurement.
{"property": "binding of a point defect to a dislocation", "host": "AlN", "host_structure": "wurtzite", "dislocation": "threading mixed (a+c) dislocation", "burgers_vector": "1/3⟨11-23⟩, 5.87 Å long", "line": "[0001]", "glide_plane": "{1-100}", "form": "a bonding that the learned potential proposed, split or spread over 8 Å", "defect": "Ca in place of Al", "series": ["Substitutes for Al, and its vacancy, at the threading mixed (a+c) dislocation in AlN, by defect", "Ca in place of Al at the dislocations of AlN, by dislocation"], "definition": "The defect's energy in the perfect crystal less that at its best place found at the core, each over the same cell without it, so that a positive value means attraction. The defect is defined by the atoms added and removed, and may take any shape. The main value has the Fermi level at the middle of each method's own gap, and on each side the charge that HSE06 makes stable there, among those found. The cores' own bands keep their filling.", "cell": "A periodic cell of 672 atoms, 10.0 Å long along the line, has two straight dislocations of opposite sign. Each lies 17 Å from the nearest other, and the cell was strained to cancel its mean stress, except along the line. One dislocation takes the defect.", "method": "Plane-wave PAW DFT in our DFT code, at 0 K, with no vibrations or spin–orbit coupling. Every run has a cutoff of 330 eV (the middle of its fade, and below the program's default for many elements) and Gaussian smearing of 0.01 eV. r²SCAN relaxed the structures, at its own lattice. The values in HSE06 and a dielectric-dependent r²SCAN hybrid (23.6% exact exchange, which is 1/ε∞ in r²SCAN) are single points on those. Each supercell's energy follows our DFT code's search for lower electronic states, magnetic ones included. The reference is a perfect supercell of 672 atoms with the same length along the line. Forces are under 0.02 eV/Å, at the k-point (¼, ¼, ¼). Charged cells have Kumagai and Oba's correction, with r²SCAN's static permittivity (a mean of 8.2), and the two cells are aligned by the potential at the atoms farthest from the cores. A charge counts only where our own test finds its carriers bound to the defect, and not spread through the cell or along a core. A carrier that only a hybrid's own relaxation would trap is missed.", "search": "At the core the learned potential PET-MAD made 65 relaxations, from unlike sites and from random leaps. At each charge of the main search another learned potential relaxed 45 starts. DFT relaxed 15 structures: the lowest of those and some sites picked for their strain or bonding, and at other charges its own lowest and some with a bond opened. The perfect crystal was searched likewise, with 7 in DFT.", "known_errors": "This kind of calculation missed its small check against measurements. In Si, r²SCAN binds neutral O 44% and neutral B 90% more strongly than measured, and neutral Au 53% more weakly, though measurements average over sites. A weaker check of sites, mostly against images of nitride alloys, passed with 9 of 10: in eight cases in GaN, AlN and diamond (four from one experiment) r²SCAN puts the solute on the observed side of the core, as its size alone would, and in GaN it picks the dislocation that gathers more Al, but not the one that gathers more Mg. Binding energies in other hosts, and the charge levels, are unchecked. In 15 repeats, a cell with 1.8 times the atoms changed r²SCAN's binding by 0.025 eV (3%) on average, and by up to 0.08 eV (20%) for a charged dopant in GaAs. In 5, a longer line changed it by 0.016 eV (1%) on average. In 29 random cases, two searches from different seeds, one twice as wide and neither with exchanges of atoms, gave main values within 0.05 eV in 25. For a vacancy and an interstitial in SiC they differed by 0.6 and 0.7 eV (19 and 66%). In 6 cases the energy at some charge differed by over 0.1 eV, so the other charges and the levels are less sure. On 67 bindings in 14 semiconductors, r²SCAN in VASP differed by 0.024 eV (2%) on average, and at most by 0.18 eV (43%), for Cu in InP. That leaves out five in which VASP ended in another spin state, and those in which it gave no value. In 58 tests of r²SCAN, PBEsol and RPBE on small cells, these settings gave forces within 0.5% of those at 600 eV with the default cores.", "charge": {"at_the_core": -1, "in_the_perfect_crystal": -1}, "binding_energy_eV": {"r²SCAN": 2.92, "HSE06": 2.9, "dielectric-dependent r²SCAN hybrid": 3.11}, "agreement": "All find attraction. They span 0.21 eV, or 7% of their mean size.", "by_charge": {"+3": {"r²SCAN at the core": "changes the other dislocation's bonds, probably by passing carriers to it", "r²SCAN in the perfect crystal": "leaves holes in a band"}, "+2": {"r²SCAN at the core": "not calculated", "r²SCAN in the perfect crystal": "leaves holes in a band"}, "+1": {"r²SCAN at the core": "7 N + 2 Al at 2.22–2.77 Å, 0.0 μB", "r²SCAN in the perfect crystal": "4 N at 2.20–2.25 Å, 2.0 μB", "binding_eV": {"r²SCAN": 4.5, "HSE06": 5.01}}, "0": {"r²SCAN at the core": "5 N at 2.28–2.74 Å, 1.0 μB", "r²SCAN in the perfect crystal": "4 N at 2.18–2.25 Å, 1.0 μB", "binding_eV": {"r²SCAN": 3.71, "HSE06": 3.75}}, "−1": {"r²SCAN at the core": "4 N at 2.30–2.43 Å, 0.0 μB", "r²SCAN in the perfect crystal": "4 N at 2.20–2.24 Å, 0.0 μB", "binding_eV": {"r²SCAN": 2.92, "HSE06": 2.9}}}, "charge_levels": {"about": "Transitions between the charges that count, in eV above the perfect crystal's valence edge, so with no shallow, hydrogen-like ones. HSE06 has only the charges that r²SCAN makes stable in or near its gap, at the core or in the crystal. The core's are given only within the window in which the clean core stays neutral, as judged by the clean array's bands and by opening or forming a bond to trap two carriers, with like trials of one. Here it's narrowed by a deeper trap, which separate runs found by relaxing a guest's charged form without the guest.", "r²SCAN": {"crystal's_gap": 4.91, "in_the_perfect_crystal": {"+1/0": 0.11, "0/−1": 0.57}, "window": [0.9, 3.23], "at_the_core": {"0/−1": 1.36}, "binding_eV_with_the_Fermi_level_at_the_window's_ends": [3.38, 2.92]}, "HSE06": {"crystal's_gap": 5.59, "in_the_perfect_crystal": {"+1/0": 0.37, "0/−1": 0.99}, "window": [1.35, 3.78], "at_the_core": {"+1/0": 1.63, "0/−1": 1.84}, "binding_eV_with_the_Fermi_level_at_the_window's_ends": [3.67, 2.9]}}, "by_place": {"about": "r²SCAN's binding at each unlike place that it relaxed, with the charge −1 there and in the perfect crystal.", "columns": ["x from the core's middle (Å)", "y", "the clean site's volume (% over the crystal's)", "nearest atoms", "binding (eV)"], "rows": [[-0.3, -3.6, 15.1, "4 N at 2.30–2.43 Å", 2.92], [1.3, -3.0, 12.3, "5 N + 2 Al at 2.30–2.84 Å", 2.67], [-1.8, -2.9, 8.5, "4 N at 2.27–2.38 Å", 2.11], [0.1, 3.8, 6.3, "6 N + 3 Al at 2.20–2.70 Å", 1.76], [1.6, 4.8, -8.5, "5 N + 2 Al at 2.20–2.73 Å", 0.14], [7.6, -8.6, -0.1, "4 N at 2.19–2.24 Å", 0.05, "between the dislocations"]]}, "structures_in_r²SCAN": {"about": "Of the main states. Atoms are given in Å from the guest, with z along the line, and at the core y normal to {1-100}. The crystal's nearest neighbours are 1.89 Å apart. A Löwdin charge depends on its basis, and suits only a comparison of the two places.", "clean_core": {"period_ang": 4.98, "in_4.98_ang_of_line": {"rings_of_3_4_5_or_7_atoms": {"4": 2}, "atoms_without_their_four_usual_neighbours": {"Al bonded to 3 N": 2, "N bonded to 3 Al": 2}}, "shortest_and_longest_bonds_ang": {"Al–N": [1.78, 2.21]}, "least_and_greatest_bond_angle_deg": [82, 145]}, "at_the_core": {"ang_from_the_core's_middle": 3.6, "side": "away from the extra half-plane (stretched)", "clean_site's_Voronoi_volume_percent_over_the_crystal's": 15.1, "clean_site's_neighbours": {"N": 4}, "electron's_potential_energy_at_the_clean_site_over_the_far_atoms'_eV": -0.78, "nearest_atoms": "4 N at 2.30–2.43 Å", "ang_off_its_site": 0.37, "host_atoms_that_moved_over_0.3_bonds": 0, "Lowdin_charge_e": 1.82, "moment_added_to_the_cell_muB": 0.0, "charge_correction_eV": 0.05, "atoms": ["Ca 0.00 0.00 0.00", "N 0.12 -2.26 -0.42", "N -1.96 0.75 -1.03", "N 2.22 0.84 0.30", "N 0.25 -0.13 2.41", "Al -1.59 0.61 2.36", "Al 2.37 0.86 -1.48", "N -0.15 -0.31 -2.92", "Al 0.04 -2.10 -2.30", "Al -3.26 -0.30 -0.33", "Al -2.07 2.50 -0.69", "N -2.00 2.39 1.24", "Al 0.14 -2.02 2.73"]}, "in_the_perfect_crystal": {"nearest_atoms": "4 N at 2.20–2.24 Å", "ang_off_its_site": 0.07, "host_atoms_that_moved_over_0.3_bonds": 0, "Lowdin_charge_e": 1.84, "moment_added_to_the_cell_muB": 0.0, "charge_correction_eV": 0.05, "atoms": ["Ca 0.00 0.00 0.00", "N 0.00 2.11 -0.63", "N 1.82 -1.05 -0.63", "N -1.82 -1.05 -0.63", "N 0.00 0.00 2.24", "N 0.00 0.00 -2.96", "Al -1.61 -0.93 -2.45", "Al 0.00 1.85 -2.45", "Al 1.61 -0.93 -2.45", "Al -3.16 -0.03 0.06", "Al -1.56 2.75 0.06", "Al 3.17 -0.03 0.06", "Al -1.61 -2.73 0.06", "Al 1.56 2.76 0.06", "Al 1.61 -2.73 0.06", "Al -1.56 -0.90 2.61", "Al 0.00 1.80 2.61", "Al 1.56 -0.90 2.61"]}}, "run_times": ["r²SCAN relaxation of the host alone in the dipole's cell, with a search for lower electronic states, in our DFT code (672 atoms): 486 s on 16 vCPUs (AMD EPYC).", "a search of a defect's sites and shapes, with the learned potential PET-MAD, 2 runs (672 atoms): 228 to 263 s each on 16 vCPUs (Intel Xeon).", "r²SCAN relaxation of the defect in the dipole's cell, with a search for lower electronic states, in our DFT code, 15 runs (672 atoms): 24 to 170 s each on one H100.", "relaxations with a learned potential, and not DFT, 9 runs (672 atoms): 6 to 26 s each on one shared H100.", "r²SCAN relaxation of the host after the guest has left, in the dipole's cell, with a search for lower electronic states, in our DFT code, 6 runs (672 atoms): 23 to 31 s each on one H100.", "HSE06 single point of the defect in the dipole's cell, with a search for lower electronic states, in our DFT code, 3 runs (672 atoms): 39 to 42 s each on one H100.", "HSE06 single point of the host alone in the dipole's cell, with a search for lower electronic states, in our DFT code (672 atoms): 36 s on one H200.", "r²SCAN relaxation of carriers that the clean core traps, in the dipole's cell, with a search for lower electronic states, in our DFT code, 10 runs (672 atoms): 602 to 3,922 s each on 16 vCPUs (AMD EPYC, Intel Xeon).", "HSE06 single point of carriers that the clean core traps, in the dipole's cell, with a search for lower electronic states, in our DFT code, 2 runs (672 atoms): 37 to 50 s each on one H200.", "r²SCAN relaxation of the host after the guest has left, in the dipole's cell, with a search for lower electronic states, in our DFT code (672 atoms): 1,086 s on 16 vCPUs (Intel Xeon).", "HSE06 single point of carriers that the clean core traps, in the dipole's cell, with a search for lower electronic states, in our DFT code, 4 runs (672 atoms): 1,436 to 2,015 s each on 32 vCPUs (Intel Xeon).", "dielectric-dependent r²SCAN hybrid single point of the defect in the dipole's cell, with a search for lower electronic states, in our DFT code (672 atoms): 57 s on one H100.", "dielectric-dependent r²SCAN hybrid single point of the host alone in the dipole's cell, with a search for lower electronic states, in our DFT code (672 atoms): 53 s on one H200.", "r²SCAN relaxation of the host alone in the perfect supercell, with a search for lower electronic states, in our DFT code (672 atoms): 371 s on 16 vCPUs (AMD EPYC).", "r²SCAN relaxation of the defect in the perfect supercell, with a search for lower electronic states, in our DFT code, 7 runs (672 atoms): 22 to 165 s each on one H100.", "HSE06 single point of the defect in the perfect supercell, with a search for lower electronic states, in our DFT code, 3 runs (672 atoms): 40 to 57 s each on one H100.", "HSE06 single point of the host alone in the perfect supercell, with a search for lower electronic states, in our DFT code (672 atoms): 45 s on one H200.", "dielectric-dependent r²SCAN hybrid single point of the defect in the perfect supercell, with a search for lower electronic states, in our DFT code (672 atoms): 53 s on one H100.", "dielectric-dependent r²SCAN hybrid single point of the host alone in the perfect supercell, with a search for lower electronic states, in our DFT code (672 atoms): 54 s on one H200."]}